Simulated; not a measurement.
{"material": "amorphous SiO₂/largely crystalline HfO₂ with an oxide layer of Pr", "family": "dipole layers between amorphous silica and largely crystalline hafnia", "design": {"dopant": "Pr", "codopant": null, "share": 50}, "added_cations_1e14_per_cm2": {"Pr": 7.26}, "method": "Learned potentials made this structure. NEP89 quenched the two films, and PET-MAD relaxed them, and then, with every mass set to 25 u, melted the middle of the stack at 5000 K, held it at 3200 K for 4.5 ps, cooled it to 1400 K in 9 ps and then to 100 K, and relaxed it. r²SCAN in our DFT code at 500 eV (PAW, Γ point, dipole correction) then relaxed it for up to 12 steps, towards 0.12 eV/Å. Atoms tagged 0 stayed where the potentials put them, and those tagged 2 moved as one body. The undoped stacks' and crystalline oxides' values were calculated beforehand in our DFT code, with the same PAW files. A threshold shift is the vacuum step of a blank, which is the same stack with a layer of HfO₂, less this stack's. The learned potential is poor for open 4f shells, so it melted La in place of Pr, and only the DFT relaxation tells the two apart. There Pr is trivalent, with its 4f electrons held in the core, so their levels are left out of the gap.", "check_against_measurements": "This method missed its check: for six elements, differences between mean shifts were 0.32 V off, where 0.25 was allowed and predicting no change gives 0.44. That supports a large change's direction, and not its size. The other quantities are unchecked. No measured shift was compared for Pr.", "limits": "There is no silicon channel, gate metal or fixed charge, and the layer was put at the interface by hand. The potentials have no explicit long-range electrostatics. PET-MAD's energies favour large dipoles more than r²SCAN's do, so it probably exaggerates differences between layers. The slab's free faces can set its gap. The melt's height is fixed by an assumed volume for each oxide, which the added thickness mostly repeats.", "note": "This is one small glass. Its step scatters from glass to glass by 0.6 to 1.2 V, depending on the layer, so only the mean of many is a prediction. A state's shares are as our DFT code divides it among the atoms, and another division would give other shares.", "caution": "Some of these results are doubtful; see the notes after them.", "zero_of_the_shifts": "The blank only adds HfO₂ to HfO₂, which should shift nothing, yet its vacuum step lies 0.26 ± 0.05 V from that of the stack with no layer, for an unknown cause. So the zero of these shifts is unsure by about that much, and those from the blank were mostly more negative than the measured ones.", "threshold_shift_of_all_cells_V": {"mean": -0.682, "standard_error": 0.071, "cells": 128, "mean_from_the_stack_with_no_layer": -0.417}, "r2SCAN": {"vacuum_step_hafnia_less_silica_eV": -1.493, "slab_gap_eV": 3.929, "highest_filled_state_shares": {"O": 0.95, "Si": 0.02, "Hf": 0.0, "Pr": 0.02}, "lowest_empty_state_shares": {"O": 0.39, "Si": 0.0, "Hf": 0.61, "Pr": 0.0}, "threshold_shift_V": -0.147, "largest_force_left_eV_per_angstrom": 0.322, "dopants": {"Pr": {"effective_coordination_number": 5.3, "oxygen_bond_angstrom": 2.403, "share_of_its_oxygens_on_Si": 0.47, "share_of_its_oxygens_on_Hf": 0.53}}, "Si_O_Si_bridges": 41, "oxygens_on_one_Si": 13, "O_O_bonds": 0}, "HSE06_on_that_structure": {"vacuum_step_hafnia_less_silica_eV": -1.657, "slab_gap_eV": 4.922}, "structure_from_the_learned_potentials": {"cell_angstrom": [10.5, 10.5, 29.0], "elements": "O O Si O Si O Si O O O O Si O Si O O Si O O O O O O Si O O O O Si O O O Si Si Si O O Si O O Si O Si O O Si Si O O Si O Si Si O Si Si O O O O O O O O O O O Si O O Si Si O O Hf Hf O O O Hf Hf O O O O Hf Hf O Hf O Hf Hf O O O O O O O Hf Hf O O O O O O O O O Hf Hf O O O Hf Hf O O Hf O Hf O O O O Hf O Hf Hf O Hf Hf O O O O O Hf O Hf O O O Pr O Pr O Pr O O Pr Pr O Pr O O O Pr O O Pr O O", "tags": "00001100111011010101000000110000100001011011001110101111010001100100101011122122111212212221211121221111211112211212122221222111222112221212122111111111111111111111", "positions_angstrom": [[2.664, 7.051, 7.307], [5.564, 3.476, 7.778], [6.219, 0.589, 6.808], [2.446, 10.055, 8.718], [3.918, 2.519, 11.488], [6.358, 0.688, 10.355], [6.163, 3.412, 6.277], [1.375, 8.033, 5.274], [5.043, 9.021, 10.616], [6.554, 6.808, 9.857], [1.286, 10.123, 14.447], [8.824, 4.387, 7.096], [4.494, 3.405, 10.255], [4.014, 3.372, 14.203], [7.292, 1.156, 7.92], [7.911, 8.841, 11.898], [5.41, 6.345, 5.784], [3.954, 6.991, 9.708], [6.736, 7.254, 5.475], [8.855, 10.43, 10.008], [0.376, 8.959, 7.525], [8.032, 5.595, 7.775], [9.531, 3.603, 8.336], [0.558, 3.048, 8.358], [3.46, 4.846, 8.356], [6.916, 9.828, 6.073], [4.794, 2.886, 12.838], [1.961, 5.626, 19.145], [0.179, 8.973, 5.927], [4.008, 6.889, 5.09], [3.392, 2.081, 8.378], [5.607, 4.732, 5.46], [1.054, 3.598, 11.389], [7.649, 8.38, 6.266], [3.836, 6.4, 8.234], [9.908, 4.815, 5.955], [5.872, 1.86, 5.811], [8.854, 10.098, 11.641], [5.21, 6.528, 7.383], [1.039, 8.211, 10.139], [8.728, 2.498, 11.741], [7.77, 8.082, 7.876], [5.258, 7.417, 10.641], [9.168, 6.75, 9.716], [9.162, 8.438, 5.628], [3.307, 0.58, 7.756], [7.857, 6.798, 8.856], [10.263, 9.626, 12.351], [9.237, 9.11, 14.844], [0.934, 4.253, 5.849], [2.436, 2.956, 11.983], [4.21, 3.451, 8.642], [7.691, 1.022, 9.521], [8.468, 1.01, 12.405], [1.287, 8.961, 8.834], [5.278, 10.454, 11.33], [0.987, 2.714, 5.228], [3.967, 0.945, 11.165], [1.383, 4.032, 7.379], [1.86, 5.415, 5.216], [4.829, 0.07, 7.504], [1.134, 3.11, 9.83], [8.291, 2.389, 10.17], [2.594, 0.757, 6.301], [7.766, 3.491, 6.296], [2.901, 2.375, 14.827], [0.278, 0.039, 5.42], [2.464, 6.873, 5.687], [5.152, 6.88, 12.165], [0.528, 1.597, 7.609], [0.12, 9.138, 13.936], [1.073, 1.298, 6.08], [10.098, 0.406, 16.654], [0.843, 6.777, 16.442], [8.488, 5.328, 19.742], [2.439, 8.793, 23.489], [0.969, 8.796, 22.096], [4.683, 1.753, 17.847], [8.94, 8.804, 21.889], [2.441, 1.791, 23.489], [8.929, 8.71, 19.861], [9.996, 8.791, 18.1], [4.778, 8.774, 17.985], [1.293, 0.044, 23.91], [2.675, 3.15, 19.054], [2.44, 5.289, 23.487], [10.357, 3.542, 22.374], [2.058, 8.639, 18.584], [7.694, 5.294, 23.473], [3.738, 7.042, 23.859], [5.103, 7.043, 22.384], [3.997, 1.698, 19.767], [3.737, 0.042, 23.864], [9.839, 5.353, 18.196], [2.527, 0.303, 19.647], [7.475, 7.872, 16.597], [8.94, 1.793, 21.891], [8.109, 6.571, 13.645], [0.972, 5.292, 22.091], [5.101, 0.043, 22.386], [3.872, 5.1, 19.564], [0.698, 7.629, 13.689], [5.006, 10.491, 20.277], [4.916, 3.517, 20.292], [3.686, 8.797, 21.903], [7.953, 3.706, 12.395], [10.144, 7.066, 20.199], [7.437, 9.322, 18.688], [10.114, 3.701, 20.282], [6.215, 8.794, 22.09], [5.104, 3.542, 22.383], [0.827, 3.902, 18.599], [7.698, 3.484, 19.591], [6.218, 1.791, 22.097], [2.256, 0.895, 16.935], [10.359, 7.043, 22.372], [3.723, 8.99, 19.689], [8.99, 7.046, 23.842], [6.547, 0.041, 23.908], [7.692, 8.794, 23.475], [8.943, 5.295, 21.888], [6.432, 7.548, 18.304], [1.293, 3.543, 23.91], [8.989, 0.046, 23.852], [3.689, 1.79, 21.903], [4.333, 4.63, 17.698], [0.939, 0.057, 18.231], [4.646, 7.012, 19.972], [7.695, 1.792, 23.479], [10.355, 0.046, 22.376], [3.738, 3.539, 23.859], [8.269, 9.98, 16.859], [8.984, 1.918, 19.696], [6.218, 5.294, 22.089], [6.548, 3.547, 23.904], [1.296, 7.04, 23.905], [7.013, 5.596, 18.216], [8.988, 3.545, 23.844], [0.795, 7.104, 18.298], [3.689, 5.289, 21.903], [3.344, 2.992, 16.909], [0.971, 1.794, 22.094], [6.549, 7.045, 23.903], [9.942, 0.016, 20.179], [6.783, 8.674, 13.929], [8.025, 1.295, 18.056], [4.346, 10.178, 16.037], [7.825, 4.43, 15.576], [9.858, 6.934, 11.739], [5.572, 10.304, 12.883], [0.206, 1.954, 18.636], [6.612, 4.87, 13.62], [0.673, 1.664, 15.141], [4.41, 8.29, 14.817], [3.066, 7.054, 13.559], [10.338, 2.709, 12.046], [0.915, 5.14, 11.716], [7.55, 7.176, 20.026], [9.161, 6.362, 15.737], [6.669, 10.403, 15.788], [5.054, 3.272, 15.472], [6.716, 3.384, 17.318], [3.674, 4.931, 14.039], [1.387, 3.582, 16.703]]}, "structure_after_r2SCAN": {"cell_angstrom": [10.5, 10.5, 29.0], "elements": "O O Si O Si O Si O O O O Si O Si O O Si O O O O O O Si O O O O Si O O O Si Si Si O O Si O O Si O Si O O Si Si O O Si O Si Si O Si Si O O O O O O O O O O O Si O O Si Si O O Hf Hf O O O Hf Hf O O O O Hf Hf O Hf O Hf Hf O O O O O O O Hf Hf O O O O O O O O O Hf Hf O O O Hf Hf O O Hf O Hf O O O O Hf O Hf Hf O Hf Hf O O O O O Hf O Hf O O O Pr O Pr O Pr O O Pr Pr O Pr O O O Pr O O Pr O O", "tags": "00001100111011010101000000110000100001011011001110101111010001100100101011122122111212212221211121221111211112211212122221222111222112221212122111111111111111111111", "positions_angstrom": [[2.664, 7.051, 7.307], [5.564, 3.476, 7.778], [6.219, 0.589, 6.808], [2.446, 10.055, 8.718], [4.063, 2.472, 11.415], [6.489, 0.618, 10.384], [6.163, 3.412, 6.277], [1.375, 8.033, 5.274], [5.134, 8.962, 10.727], [6.61, 6.768, 9.859], [1.668, 10.182, 13.962], [8.824, 4.387, 7.096], [4.533, 3.418, 10.211], [4.572, 3.351, 13.988], [7.292, 1.156, 7.92], [8.027, 8.739, 11.696], [5.41, 6.345, 5.784], [4.034, 6.965, 9.718], [6.736, 7.254, 5.475], [8.959, 10.361, 9.826], [0.376, 8.959, 7.525], [8.032, 5.595, 7.775], [9.531, 3.603, 8.336], [0.558, 3.048, 8.358], [3.46, 4.846, 8.356], [6.916, 9.828, 6.073], [5.147, 2.911, 12.56], [2.521, 5.827, 18.777], [0.179, 8.973, 5.927], [4.008, 6.889, 5.09], [3.392, 2.081, 8.378], [5.607, 4.732, 5.46], [1.16, 3.429, 11.406], [7.649, 8.38, 6.266], [3.836, 6.4, 8.234], [9.908, 4.815, 5.955], [5.872, 1.86, 5.811], [9.002, 9.949, 11.425], [5.21, 6.528, 7.383], [1.246, 7.993, 9.989], [8.906, 2.296, 11.775], [7.77, 8.082, 7.876], [5.331, 7.348, 10.694], [9.251, 6.73, 9.634], [9.162, 8.438, 5.628], [3.307, 0.58, 7.756], [7.896, 6.799, 8.856], [10.468, 9.473, 12.011], [9.642, 9.215, 14.577], [0.934, 4.253, 5.849], [2.589, 2.865, 11.994], [4.21, 3.451, 8.642], [7.776, 0.98, 9.487], [8.634, 0.779, 12.323], [1.374, 8.877, 8.76], [5.398, 10.414, 11.373], [0.987, 2.714, 5.228], [4.088, 0.896, 11.135], [1.383, 4.032, 7.379], [1.86, 5.415, 5.216], [4.829, 0.07, 7.504], [1.164, 3.049, 9.828], [8.448, 2.292, 10.202], [2.594, 0.757, 6.301], [7.766, 3.491, 6.296], [3.616, 2.212, 14.624], [0.278, 0.039, 5.42], [2.464, 6.873, 5.687], [5.337, 6.785, 12.217], [0.528, 1.597, 7.609], [0.465, 9.196, 13.593], [1.073, 1.298, 6.08], [10.618, 0.62, 16.261], [1.699, 6.884, 16.043], [9.041, 5.556, 19.356], [3.002, 9.022, 23.086], [1.532, 9.025, 21.692], [5.215, 1.97, 17.469], [9.502, 9.033, 21.485], [3.004, 2.02, 23.085], [9.516, 8.906, 19.448], [10.532, 8.906, 17.633], [5.332, 9.047, 17.64], [1.856, 0.273, 23.506], [3.215, 3.372, 18.636], [3.003, 5.518, 23.083], [10.92, 3.771, 21.97], [2.572, 8.843, 18.26], [8.257, 5.523, 23.07], [4.301, 7.27, 23.455], [5.666, 7.272, 21.98], [4.525, 1.91, 19.384], [4.3, 0.271, 23.46], [10.396, 5.612, 17.764], [3.062, 0.537, 19.261], [7.977, 7.991, 16.243], [9.503, 2.022, 21.488], [8.541, 6.655, 13.397], [1.535, 5.52, 21.687], [5.664, 0.272, 21.982], [4.448, 5.344, 19.165], [0.976, 7.64, 13.534], [5.558, 10.737, 19.894], [5.464, 3.745, 19.88], [4.248, 9.026, 21.5], [8.2, 3.485, 12.512], [10.738, 7.277, 19.807], [8.007, 9.533, 18.305], [10.693, 3.94, 19.87], [6.778, 9.023, 21.686], [5.667, 3.771, 21.979], [1.365, 4.109, 18.176], [8.286, 3.701, 19.254], [6.78, 2.02, 21.693], [2.779, 0.987, 16.572], [10.922, 7.272, 21.968], [4.26, 9.241, 19.294], [9.553, 7.275, 23.438], [7.11, 0.27, 23.504], [8.255, 9.023, 23.071], [9.506, 5.524, 21.485], [6.943, 7.779, 17.972], [1.856, 3.772, 23.506], [9.552, 0.275, 23.448], [4.252, 2.019, 21.499], [4.866, 4.87, 17.281], [1.463, 0.243, 17.836], [5.209, 7.247, 19.594], [8.258, 2.021, 23.075], [10.918, 0.275, 21.972], [4.3, 3.768, 23.455], [8.797, 10.182, 16.472], [9.552, 2.121, 19.288], [6.78, 5.523, 21.685], [7.111, 3.776, 23.501], [1.859, 7.269, 23.501], [7.452, 5.793, 17.992], [9.551, 3.774, 23.441], [1.392, 7.292, 17.9], [4.252, 5.518, 21.499], [3.885, 3.219, 16.576], [1.534, 2.023, 21.69], [7.112, 7.274, 23.499], [10.507, 0.216, 19.76], [7.121, 8.67, 13.815], [8.564, 1.533, 17.67], [4.866, 10.506, 15.521], [8.344, 4.706, 15.402], [10.187, 6.873, 11.562], [5.672, 10.356, 12.95], [0.771, 2.165, 18.246], [7.01, 4.99, 13.494], [1.286, 1.784, 14.702], [4.888, 8.337, 14.841], [3.258, 7.012, 14.096], [10.544, 2.432, 12.099], [0.922, 4.936, 11.797], [8.136, 7.412, 19.664], [9.713, 6.578, 15.391], [7.197, 10.552, 15.426], [5.738, 3.355, 15.124], [7.232, 3.597, 17.063], [3.991, 4.83, 14.066], [1.917, 3.72, 16.284]]}, "notes_on_the_results": {"known_limit": "Where our DFT code holds a lanthanide's 4f shell in the core, it uses pslibrary's PAW files with an added f projector. That projector was set by agreement with VASP, so a repeat in VASP isn't wholly independent. "}, "run_times": ["melt and quench of 2 cells with the learned potential PET-MAD, 64 runs (164 atoms): 1,977 to 4,476 s each on 4 vCPUs (AMD EPYC, Intel Xeon).", "r²SCAN relaxation in our DFT code, 128 runs (164 atoms): 141 to 1,120 s each on 16 vCPUs (AMD EPYC, Intel Xeon).", "HSE06 single point in our DFT code, 4 runs (164 atoms): 504 to 854 s each on 16 vCPUs (AMD EPYC, Intel Xeon)."]}